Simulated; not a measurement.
{"step": "Al(CH3CH(CH2)CH3)F* → Al(CH3CH(CH2)CH3)* + F*", "abbreviations": {"CH3CH(CH2)CH3": "isobutyl, C4H9"}, "face": "IrAl(110)", "about": "Part of a network of reactions for the thermal atomic layer deposition of IrAl on itself. The slab was cut from the crystal at rev-vdW-DF2's lattice (a = 3.006 Å), and is 6.5 Å thick, with its lowest 50% of atoms held and Al and Ir outermost. In rev-vdW-DF2 it had the lowest surface energy, by only 1 to 3%, of 8 endings of 5 low-index faces that aren't polar, each in its smallest cell, at chemical potentials midway between those of the film's equilibria with its two neighbouring solids. In rev-vdW-DF2's tests of this slab with Cl, CO and an adatom, a finer k-mesh than the energies' moved an energy of adsorption by up to 0.04 eV (2.2%), a wider cell (where the site was the same) by 0.02 eV (1.0%), and more held layers by 0.08 eV (4.1%), where the percentages are of those energies' mean size.", "method": "Plane-wave PAW DFT in our DFT code. rev-vdW-DF2 made the structures and vibrations, from starts that learned potentials proposed, and r²SCAN+rVV10, optB88-vdW and RPBE are single points on those structures. optB88-vdW is close kin to rev-vdW-DF2, so their agreement shows little, and RPBE has no dispersion, so it binds large fragments too weakly. A star marks what is adsorbed. Each fragment is alone in its cell on a clean face, where a film that grows is crowded and rough. Energies are electronic, with no zero-point energy unless they say so. The slab is Al32Ir32, with its lowest 32 atoms held, in a cell of 1.02 nm² by 25 Å, with a dipole correction. Its k-mesh is 2×2 shifted for structures and 3×3 for energies, which are extrapolated from a Gaussian smearing of 0.2 eV. Each energy had a search for lower electronic states. rev-vdW-DF2's also tested for a magnet, and the other methods have spin only where it found one. Wavenumbers are with the slab held still, so by the reduced mass the stretch of a bond to one of its atoms is too low, by up to about half where that atom is much the lighter. Reactants and products are each at their lowest found, and apart, from runs that aren't among those timed here. Atoms count as bonded within 1.22 times the sum of their covalent radii plus 0.1 Å, and hollows of different stacking aren't told apart.", "search": "The learned potential PET-MAD began 18 scans and 40 guesses with the bonds half made, and refined the lowest, which it also tried at 24 other places. Another learned potential climbed from 32 copies of the lowest tops. DFT tried 4 of the lowest paths, and a lower one may exist. Moves between sites and conformers are taken to be faster than the step. One calculator jumped between all these structures, which is the likely cause of any warning on its trajectory's energy.", "known_errors": ["Against 15 barriers of small molecules on Ru, Rh, Ir and NiAl, derived from measurements (three are those of functionals that match molecular beams, one of them RPBE), the mean absolute error was 0.41 eV (46% of the mean size) in rev-vdW-DF2, 0.50 (55%) in r²SCAN+rVV10, 0.35 (39%) in optB88-vdW and 0.16 (18%) in RPBE. On average rev-vdW-DF2 put the 7 from the gas 0.56 eV (77%) too low, the 5 splittings on the surface 0.29 eV (31%) too low and the 3 recombinations 0.28 eV (22%) too high. In rev-vdW-DF2, 29 differences between them of over 0.2 eV (0.87 on average) were 58% off, and 86% had the right sign. So rev-vdW-DF2 missed our pass mark (0.2 eV and 25%, with differences under 50% off and 85% right in sign). RPBE met it. Trends between faces are barely tested. No measured case had a halogen, a precursor or a large ligand, or was on Mo or a silicide.", "In all 26 whole reactions that were checked against tabulated enthalpies (of metal halides, carbonyls and RuO₄), all four methods put the way from the gaseous precursor to the film too far uphill, by a mean 1.6 to 1.9 eV a molecule (47% to 57% of the mean size). Their spread doesn't show this error, and how it's shared among the steps is unknown.", "A random 162 steps were searched again on PET-MAD alone, about three times as hard and from another seed. In rev-vdW-DF2 its top was over 0.1 eV lower (about 14% of a typical barrier) in 24, and that much higher in 11. Only 10 of the lower ones were converged saddles that lead to the products, and those were at most 0.5 eV lower.", "As a test of the program alone, VASP made r²SCAN+rVV10 single points on the same structures for 1099 steps of smaller fragments without spin. Its barriers differed from our DFT code's by a mean 0.004 eV (0.6% of their mean size), and by at most 0.03."], "outcome": "The top is a saddle that was converged on DFT's forces, with a negative curvature along its mode. DFT relaxations from its two sides gave the structures before and after it. Those could stop at 0.05 eV/Å, so either may be a shelf and no true minimum.", "top_above_the_reactants_eV": {"rev-vdW-DF2": 0.89, "r²SCAN+rVV10": 1.01, "optB88-vdW": 0.85, "RPBE": 0.78, "range": "0.23 eV, 26% of their mean size (0.16 eV without RPBE)"}, "reaction_energy_eV": {"rev-vdW-DF2": 0.85, "r²SCAN+rVV10": 0.92, "optB88-vdW": 0.83, "RPBE": 0.65, "range": "0.27 eV, 33% of their mean size (0.09 eV without RPBE)", "signs": "agree"}, "rates": {"about": "By transition-state theory, at kT/h over the highest in free energy of the top and the two sides, with no tunnelling, diffusion or count of equivalent paths. Where two fragments meet, a constant is per site, and is to be multiplied by both coverages. The adsorbate's atoms vibrate harmonically on a rigid slab, with imaginary modes and those under 50 cm⁻¹ raised to that, which understates the entropy of what is loosely bound.", "°C": [200, 300, 400], "forward": {"rev-vdW-DF2_zero_point_change_to_the_top_eV": -0.01, "rev-vdW-DF2_prefactor_over_the_top_at_300_°C_per_s": "8.1e+12", "log10_rate_constant_per_s": {"rev-vdW-DF2": [3.5, 5.2, 6.4], "r²SCAN+rVV10": [2.3, 4.2, 5.5], "optB88-vdW": [3.9, 5.5, 6.6], "RPBE": [4.7, 6.2, 7.2], "range": [2.4, 2.0, 1.7], "range_without_RPBE": [1.6, 1.3, 1.1]}}, "backward": {"rev-vdW-DF2_zero_point_change_to_the_top_eV": -0.01, "rev-vdW-DF2_prefactor_over_the_top_at_300_°C_per_s": "2.0e+12", "log10_rate_constant_per_s": {"rev-vdW-DF2": [12.0, 12.0, 12.1], "r²SCAN+rVV10": [11.4, 11.6, 11.7], "optB88-vdW": [12.1, 12.2, 12.2], "RPBE": [11.0, 11.3, 11.4], "range": [1.1, 0.9, 0.8], "range_without_RPBE": [0.7, 0.6, 0.5]}}}, "in_rev-vdW-DF2": {"apart": {"Al(CH3CH(CH2)CH3)F*": "Al to 2 Al and 2 Ir; F to 1 Al", "Al(CH3CH(CH2)CH3)*": "Al to 2 Al and 2 Ir", "F*": "F to 1 Al"}, "along_the_path": {"before": {"eV_against_the_top_on_the_structures_mesh": -0.84, "parting_Al1–F15_Å": 1.84, "bonded": "Al to 2 Al and 2 Ir; F to 1 Al"}, "top": {"eV_against_the_top_on_the_structures_mesh": 0.0, "parting_Al1–F15_Å": 2.49, "bonded": "Al to 1 Al and 2 Ir; F to 1 Al"}, "after": {"eV_against_the_top_on_the_structures_mesh": -0.18, "parting_Al1–F15_Å": 3.65, "bonded": "Al to 2 Al and 2 Ir; F to 1 Al"}}, "at_the_top": {"bonds_to_the_slab_Å": {"Al1–Ir(s)": [2.38, 2.85], "Al1–Al(s)": [2.86], "F15–Al(s)": [1.76]}, "own_bonds_Å": {"Al1–C2": 1.96, "C2–C5": 1.54, "C5–C7": 1.53, "C5–C11": 1.53}, "bader_charge_e": 0.32, "bader_charges_e": {"Al1": 1.9, "C2": -0.69, "C5": 0.09, "C7": 0.01, "C11": 0.02, "F15": -0.92}, "work_function_eV": {"clean": 5.22, "with_it": 4.92}, "d_band_centre_of_the_bonded_atoms_when_clean_eV": -1.69, "largest_move_of_a_slab_atom_Å": 0.56, "wavenumbers_cm-1": "149i 27 45 63 80 91 116 146 172 239 249 288 345 364 466 491 621 662 788 895 940 946 998 1003 1148 1158 1180 1285 1312 1351 1367 1386 1424 1437 1444 1453 2873 2889 2914 2916 2961 2971 2980 2999 3009", "structure_Å": "Al1 0.00 0.00 1.90; C2 0.00 0.32 3.84; H3 -0.42 -0.61 4.27; H4 -0.72 1.13 4.06; C5 1.37 0.63 4.47; H6 1.26 0.57 5.57; C7 2.42 -0.41 4.06; H8 3.38 -0.24 4.57; H9 2.62 -0.35 2.97; H10 2.09 -1.44 4.28; C11 1.84 2.04 4.12; H12 2.81 2.27 4.58; H13 1.11 2.80 4.45; H14 1.95 2.16 3.02; F15 0.24 -2.46 2.22; Al(s) 1.86 -0.68 -0.16; Ir(s) -0.83 -0.63 -0.24; Ir(s) 0.91 1.77 -0.14; Al(s) 0.08 -3.01 0.56"}}, "run_times": ["a search for a fragment's poses with the learned potential PET-MAD (79 atoms): 602 s on 16 vCPUs (AMD EPYC).", "a search for a step's saddles with the learned potential PET-MAD (79 atoms): 1,770 s on 16 vCPUs (Intel Xeon).", "rev-vdW-DF2 search for a saddle and its ends in our DFT code, with the learned potential PET-MAD choosing the steps, 2 runs (79 atoms): 455 to 1,198 s each on 16 vCPUs (AMD EPYC, Intel Xeon).", "rev-vdW-DF2 relaxation of a slab in our DFT code (64 atoms): 18 s on 16 vCPUs (AMD EPYC).", "rev-vdW-DF2 single point on a slab in our DFT code, with a search for lower electronic states, 3 runs (64 to 79 atoms): 13 to 184 s each on 16 vCPUs (AMD EPYC).", "r²SCAN+rVV10 single point on a slab in our DFT code, with a search for lower electronic states, 2 runs (64 to 79 atoms): 79 to 86 s each on 16 vCPUs (AMD EPYC).", "optB88-vdW single point on a slab in our DFT code, with a search for lower electronic states, 2 runs (64 to 79 atoms): 30 to 129 s each on 16 vCPUs (AMD EPYC, Intel Xeon).", "RPBE single point on a slab in our DFT code, with a search for lower electronic states, 2 runs (64 to 79 atoms): 19 to 42 s each on 16 vCPUs (AMD EPYC).", "searches for saddles and their ends with a learned potential, and not DFT (79 atoms): 15 s on one shared H100.", "rev-vdW-DF2 force constants of an adsorbate by finite differences in our DFT code, 3 runs (79 atoms): 341 to 776 s each on 16 vCPUs (AMD EPYC, Intel Xeon)."]}